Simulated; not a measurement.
{"formula": "WO3", "space_group": "Im-3", "property": "electric field gradients and quadrupole couplings", "method": {"name": "r²SCAN", "program": "dft", "known_error": "In our tests on 74 crystals, 83 quadrupole couplings of various elements lay typically 10% from the measured ones, and within 25% four times in five, though small ones can be far off."}, "notes": ["The gradients are for atoms at rest. Vzz is the tensor's principal value of largest size. A coupling is the size of eQVzz/h, for the isotope's tabulated quadrupole moment Q (Stone, IAEA, INDC(NDS)-0833, 2021).", "Spin–orbit coupling is left out, which can move the gradients at and beside W. In our tests it moved some heavy elements' by next to nothing, and Bi's in Bi₂Se₃ by over half.", "We haven't compared a gradient at W with measurement, so the known error doesn't cover it.", "The remaining notes are on the crystal's structure and ground state.", "The gap in r²SCAN is typically 20 to 30% too narrow, by our tests.", "With spin–orbit coupling a gap in r²SCAN is usually too narrow, so it needn't be nearer the real one than the gap without."], "caution": "The crystal's structure or ground state is in some doubt; see the notes after the results.", "values": {"sites": {"W": {"Vzz_1e21_V_per_m2": -0.41, "asymmetry": 0.0}, "O": {"Vzz_1e21_V_per_m2": 3.04, "asymmetry": 0.01, "Vzz_axis": "along ⟨100⟩ (towards a neighbouring W)", "isotope": "17O", "quadrupole_coupling_size_MHz": 1.88, "highest_NQR_line_MHz": 0.565}}}, "structure": {"cell": {"a": 7.476}, "sites": [["W", "8c", 0.25, 0.25, 0.25], ["O", "24g", 0, 0.2159, 0.2802]], "relaxed_in": "r²SCAN", "starting_structure": "a calculated one from the Materials Project"}, "ground_state": {"method": "r²SCAN", "program": "dft", "energy_above_hull_meV_per_atom": 41, "magnetic_order": "none"}, "notes_on_the_results": {"notes": ["Among the atoms of O, Vzz lies along 3 different directions.", "By Löwdin's projections, O's p orbital along the axis of Vzz holds 1.58 electrons, and the two across it 1.64 each on average. These counts move charge from anions to cations, so they compare only between sites with like neighbours, and to about 0.03 electron. In our tests an imbalance of under 0.2 electron followed the gradient poorly.", "The remaining notes are on the crystal's structure and ground state.", "The crystal lies 41 meV per atom above another structure of this formula, a measured one (COD 2106293) in space group P-1."]}, "run_times": {"this_property": ["r²SCAN single point with electric field gradients (16 atoms, 6×6×6 k-mesh): 6 s on 4 vCPUs (AMD EPYC).", "r²SCAN single point (16 atoms, 6×6×6 k-mesh): 7 s on 4 vCPUs (AMD EPYC).", "Together these used 52 vCPU-seconds."]}}